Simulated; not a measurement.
{"material": "amorphous SiO₂/largely crystalline HfO₂ with an oxide layer of 50% Dy and 50% Zr, at 3.6×10¹⁴ cations/cm²", "family": "thinner and thicker dipole layers between amorphous silica and largely crystalline hafnia", "design": {"dopant": "Dy", "codopant": "Zr", "share": 50, "cations": 4}, "added_cations_1e14_per_cm2": {"Dy": 1.81, "Zr": 1.81}, "method": "Learned potentials made this structure. NEP89 quenched the two films, and PET-MAD relaxed them, and then, with every mass set to 25 u, melted the middle of the stack at 5000 K, held it at 3200 K for 4.5 ps, cooled it to 1400 K in 9 ps and then to 100 K, and relaxed it. r²SCAN in our DFT code at 500 eV (PAW, Γ point, dipole correction) then relaxed it for up to 12 steps, towards 0.12 eV/Å. Atoms tagged 0 stayed where the potentials put them, and those tagged 2 moved as one body. The undoped stacks' and crystalline oxides' values were calculated beforehand in our DFT code, with the same PAW files. A threshold shift is the vacuum step of a blank, which is the same stack with a layer of HfO₂, less this stack's. The learned potential is poor for open 4f shells, so it melted Y in place of Dy, and only the DFT relaxation tells the two apart. There Dy is trivalent, with its 4f electrons held in the core, so their levels are left out of the gap. The blank's layer has as many cations as this one. What HSE06 adds to the blank is taken from a blank with eight. No cell was tested for whether bonds still join the silica to the hafnia.", "check_against_measurements": "At this dose the method failed its check. With La, Al and Y, mean shifts from the blank were 0.165 V off, where predicting no shift gives 0.166, though the three came out in the measured order. From the stack with no layer, which wasn't the check's zero, they were 0.05 V off. The measured values were interpolated or scaled from other doses, and the other elements and quantities are unchecked at this one. Measured with Dy alone, in other stacks: about −0.25 V from a 1 nm cap, of which an unknown share reached the interface (Van Elshocht et al., Journal of Vacuum Science and Technology B 27, 209, 2009). No measured shift was compared for Zr.", "limits": "There is no silicon channel, gate metal or fixed charge, and the layer was put at the interface by hand. The potentials have no explicit long-range electrostatics. PET-MAD's energies favour large dipoles more than r²SCAN's do, so it probably exaggerates differences between layers. The slab's free faces can set its gap. The melt's height is fixed by an assumed volume for each oxide, which the added thickness mostly repeats.", "note": "This is one small glass. Its step scatters from glass to glass by 0.6 to 1.2 V, depending on the layer, so only the mean of many is a prediction. A state's shares are as our DFT code divides it among the atoms, and another division would give other shares.", "caution": "Some of these results are doubtful; see the notes after them.", "zero_of_the_shifts": "The blank only adds HfO₂ to HfO₂, which should shift nothing, yet its vacuum step lies 0.21 ± 0.05 V from that of the stack with no layer, for an unknown cause. So the zero of these shifts is unsure by about that much, and those from the blank were mostly more negative than the measured ones. This layer's mean shift is negative from the blank and positive from the stack with no layer, so the calculation doesn't show which way it moves a threshold.", "threshold_shift_of_all_cells_V": {"mean": -0.064, "standard_error": 0.065, "cells": 128, "mean_from_the_stack_with_no_layer": 0.15}, "r2SCAN": {"vacuum_step_hafnia_less_silica_eV": -2.158, "slab_gap_eV": 3.811, "highest_filled_state_shares": {"O": 0.96, "Si": 0.01, "Hf": 0.01, "Dy": 0.01, "Zr": 0.01}, "lowest_empty_state_shares": {"O": 0.4, "Si": 0.0, "Hf": 0.52, "Dy": 0.0, "Zr": 0.08}, "threshold_shift_V": 0.761, "largest_force_left_eV_per_angstrom": 0.07, "dopants": {"Dy": {"effective_coordination_number": 4.95, "oxygen_bond_angstrom": 2.268, "share_of_its_oxygens_on_Si": 0.3, "share_of_its_oxygens_on_Hf": 0.9}, "Zr": {"effective_coordination_number": 5.47, "oxygen_bond_angstrom": 2.078, "share_of_its_oxygens_on_Si": 0.42, "share_of_its_oxygens_on_Hf": 0.75}}, "Si_O_Si_bridges": 42, "oxygens_on_one_Si": 12, "O_O_bonds": 0}, "structure_from_the_learned_potentials": {"cell_angstrom": [10.5, 10.5, 28.0], "elements": "O Si Si Si O O O Si O O O Si Si O Si O Si Si Si O Si O O Si O O O Si Si O O O O O Si O O Si O O Si O O O O Si O O Si O O O O Si O Si O O O Si Si O O Si O O O O O O O O O O O O O O O Hf O O O Hf O O O Hf O O Hf O Hf O O O O Hf O O O Hf O O Hf O O Hf Hf Hf O O O Hf O Hf O O O O O Hf Hf Hf Hf O O O Hf Hf O O Hf O O O Hf Hf Hf O Hf O O O O O O Dy O O Zr O O Dy Zr", "tags": "00111100000110111001000110100110001110100111110011010100111110001101111012212111111212121221211121122221122121122121221212122111122212221121222111111111111", "positions_angstrom": [[3.377, 3.662, 5.926], [4.443, 4.417, 6.91], [7.23, 6.658, 9.073], [8.381, 1.411, 13.632], [7.64, 9.123, 11.911], [0.356, 6.268, 11.861], [4.053, 10.207, 8.375], [3.452, 9.07, 7.372], [10.32, 10.194, 5.74], [0.429, 7.787, 7.023], [9.6, 4.135, 7.238], [3.574, 8.582, 12.059], [4.52, 0.226, 9.849], [0.727, 4.237, 5.282], [0.627, 2.055, 15.125], [9.9, 1.618, 14.17], [0.688, 7.742, 11.36], [1.226, 7.245, 8.371], [0.24, 4.218, 8.356], [0.976, 6.217, 14.831], [5.361, 7.169, 6.854], [0.87, 9.965, 8.194], [9.397, 2.346, 5.249], [8.708, 9.054, 10.644], [0.746, 1.346, 10.029], [4.699, 8.564, 6.468], [6.851, 2.977, 10.601], [9.644, 3.925, 5.651], [10.428, 0.563, 8.87], [1.966, 8.344, 12.118], [9.147, 10.279, 9.612], [4.219, 6.012, 6.787], [7.773, 5.666, 7.882], [6.551, 6.678, 5.862], [0.806, 2.848, 10.657], [3.968, 1.765, 9.946], [6.836, 5.66, 10.292], [0.819, 9.331, 6.694], [3.402, 0.982, 17.272], [2.749, 7.837, 8.21], [1.814, 3.294, 6.129], [8.209, 7.808, 9.671], [0.524, 3.026, 12.198], [9.052, 4.728, 13.502], [2.579, 4.739, 13.028], [7.846, 9.01, 13.558], [6.019, 4.172, 6.517], [0.948, 5.666, 8.468], [6.595, 1.516, 11.358], [6.123, 0.438, 10.193], [9.992, 1.498, 7.616], [9.998, 8.794, 11.584], [1.41, 1.772, 5.718], [3.742, 3.361, 9.887], [2.364, 9.515, 6.244], [7.235, 5.285, 6.372], [3.92, 9.41, 13.411], [2.015, 1.261, 14.911], [0.776, 7.816, 9.766], [6.293, 4.39, 11.084], [7.616, 4.26, 13.941], [4.112, 3.984, 8.435], [5.928, 7.349, 8.382], [10.37, 1.303, 6.035], [6.467, 4.702, 12.731], [2.224, 3.587, 10.322], [1.483, 3.366, 7.727], [5.429, 1.625, 12.46], [3.905, 9.613, 10.841], [10.213, 3.691, 9.765], [0.863, 3.672, 15.163], [8.346, 4.826, 5.256], [9.913, 4.278, 17.458], [3.319, 5.378, 20.934], [10.317, 0.127, 20.931], [8.585, 1.855, 19.022], [6.817, 7.905, 20.743], [4.778, 3.719, 18.1], [4.434, 6.577, 14.832], [3.268, 7.532, 18.423], [5.036, 6.785, 19.12], [1.984, 9.022, 15.516], [6.902, 9.701, 18.178], [10.318, 3.904, 22.319], [1.885, 9.076, 18.435], [8.566, 2.61, 22.691], [9.201, 8.285, 14.141], [1.568, 1.241, 21.213], [1.477, 1.372, 19.098], [5.067, 7.863, 22.699], [3.319, 3.903, 22.316], [7.484, 2.66, 14.152], [5.07, 1.24, 21.213], [2.994, 6.071, 17.069], [1.428, 6.636, 19.082], [1.836, 3.677, 17.953], [3.316, 2.652, 20.73], [8.368, 5.638, 17.012], [5.121, 1.357, 19.146], [1.572, 5.05, 22.75], [3.318, 0.125, 20.928], [8.568, 6.496, 21.23], [1.567, 2.61, 22.684], [6.556, 1.797, 16.941], [0.262, 8.031, 15.289], [8.568, 10.307, 22.747], [10.319, 5.38, 20.938], [6.704, 7.86, 18.588], [10.317, 9.16, 22.326], [4.798, 8.58, 14.957], [4.514, 8.667, 17.198], [5.068, 2.609, 22.685], [10.31, 2.655, 20.732], [0.025, 8.001, 18.59], [5.068, 5.049, 22.749], [1.67, 10.428, 16.868], [10.309, 7.907, 20.744], [8.565, 7.864, 22.705], [8.096, 1.316, 12.021], [6.817, 2.653, 20.731], [6.806, 6.918, 16.87], [8.567, 1.243, 21.216], [6.692, 2.764, 18.598], [5.07, 6.492, 21.227], [6.819, 3.902, 22.318], [8.605, 7.036, 18.92], [5.143, 0.075, 15.376], [10.275, 6.733, 16.917], [5.423, 0.23, 17.335], [3.318, 9.158, 22.322], [6.82, 5.378, 20.935], [1.569, 10.305, 22.744], [1.21, 5.122, 16.64], [5.067, 10.305, 22.745], [1.565, 7.864, 22.697], [8.57, 5.051, 22.751], [4.316, 5.408, 13.211], [3.305, 2.498, 18.617], [6.818, 9.158, 22.325], [4.612, 3.851, 14.724], [1.568, 6.493, 21.227], [6.819, 0.125, 20.931], [3.316, 7.903, 20.742], [7.294, 4.581, 18.181], [4.643, 4.257, 10.999], [7.295, 4.928, 15.389], [7.876, 0.004, 14.215], [5.142, 5.14, 16.42], [6.56, 8.279, 14.188], [0.252, 1.528, 16.683], [0.584, 4.827, 13.18], [4.285, 7.13, 12.089], [10.32, 9.251, 16.988], [4.244, 1.697, 14.225], [10.393, 2.567, 18.49]]}, "structure_after_r2SCAN": {"cell_angstrom": [10.5, 10.5, 28.0], "elements": "O Si Si Si O O O Si O O O Si Si O Si O Si Si Si O Si O O Si O O O Si Si O O O O O Si O O Si O O Si O O O O Si O O Si O O O O Si O Si O O O Si Si O O Si O O O O O O O O O O O O O O O Hf O O O Hf O O O Hf O O Hf O Hf O O O O Hf O O O Hf O O Hf O O Hf Hf Hf O O O Hf O Hf O O O O O Hf Hf Hf Hf O O O Hf Hf O O Hf O O O Hf Hf Hf O Hf O O O O O O Dy O O Zr O O Dy Zr", "tags": "00111100000110111001000110100110001110100111110011010100111110001101111012212111111212121221211121122221122121122121221212122111122212221121222111111111111", "positions_angstrom": [[3.377, 3.662, 5.926], [4.443, 4.417, 6.91], [7.227, 6.658, 9.061], [8.29, 1.414, 13.544], [7.538, 9.163, 11.786], [0.188, 6.364, 11.852], [4.053, 10.207, 8.375], [3.452, 9.07, 7.372], [10.32, 10.194, 5.74], [0.429, 7.787, 7.023], [9.6, 4.135, 7.238], [3.521, 8.589, 12.016], [4.507, 0.245, 9.83], [0.727, 4.237, 5.282], [0.497, 2.077, 15.017], [9.82, 1.569, 14.04], [0.597, 7.807, 11.313], [1.226, 7.245, 8.371], [0.24, 4.218, 8.356], [0.735, 6.24, 14.818], [5.361, 7.169, 6.854], [0.87, 9.965, 8.194], [9.397, 2.346, 5.249], [8.662, 9.092, 10.57], [0.709, 1.342, 10.057], [4.699, 8.564, 6.468], [6.777, 3.014, 10.551], [9.644, 3.925, 5.651], [10.428, 0.563, 8.87], [1.922, 8.363, 12.006], [9.1, 10.305, 9.545], [4.219, 6.012, 6.787], [7.773, 5.666, 7.882], [6.551, 6.678, 5.862], [0.756, 2.854, 10.662], [3.932, 1.771, 9.941], [6.796, 5.688, 10.292], [0.819, 9.331, 6.694], [3.077, 0.932, 17.249], [2.749, 7.837, 8.21], [1.814, 3.294, 6.129], [8.219, 7.804, 9.637], [0.449, 3.08, 12.195], [8.919, 4.769, 13.488], [2.424, 4.873, 12.936], [7.679, 9.04, 13.423], [6.019, 4.172, 6.517], [0.948, 5.666, 8.468], [6.552, 1.544, 11.287], [6.109, 0.477, 10.116], [9.992, 1.498, 7.616], [9.947, 8.903, 11.542], [1.41, 1.772, 5.718], [3.692, 3.362, 9.865], [2.364, 9.515, 6.244], [7.235, 5.285, 6.372], [3.776, 9.376, 13.416], [1.899, 1.318, 14.847], [0.691, 7.83, 9.726], [6.222, 4.418, 11.052], [7.487, 4.265, 13.898], [4.112, 3.984, 8.435], [5.928, 7.349, 8.382], [10.37, 1.303, 6.035], [6.369, 4.694, 12.694], [2.184, 3.572, 10.327], [1.483, 3.366, 7.727], [5.404, 1.597, 12.412], [3.931, 9.646, 10.857], [10.183, 3.697, 9.756], [0.682, 3.697, 15.109], [8.346, 4.826, 5.256], [9.533, 4.266, 17.349], [2.926, 5.396, 20.852], [9.925, 0.145, 20.849], [8.206, 1.882, 18.937], [6.425, 7.923, 20.662], [4.375, 3.708, 18.034], [4.253, 6.546, 14.791], [2.924, 7.491, 18.333], [4.669, 6.75, 19.054], [1.642, 9.069, 15.429], [6.572, 9.71, 18.169], [9.926, 3.922, 22.238], [1.546, 9.037, 18.346], [8.174, 2.628, 22.609], [9.0, 8.273, 13.999], [1.176, 1.258, 21.132], [1.084, 1.346, 19.016], [4.675, 7.88, 22.618], [2.926, 3.92, 22.235], [7.426, 2.663, 14.119], [4.677, 1.258, 21.132], [2.685, 6.032, 16.998], [1.053, 6.622, 18.992], [1.437, 3.675, 17.943], [2.924, 2.669, 20.648], [8.034, 5.673, 16.946], [4.761, 1.378, 19.089], [1.18, 5.068, 22.669], [2.926, 0.142, 20.846], [8.176, 6.514, 21.149], [1.175, 2.628, 22.603], [6.164, 1.832, 16.878], [-0.033, 8.038, 15.234], [8.176, 10.325, 22.666], [9.926, 5.398, 20.856], [6.304, 7.858, 18.483], [9.925, 9.178, 22.244], [4.692, 8.523, 14.918], [4.236, 8.635, 17.181], [4.676, 2.627, 22.604], [9.918, 2.673, 20.651], [-0.334, 8.01, 18.513], [4.676, 5.067, 22.668], [1.348, 10.421, 16.811], [9.917, 7.925, 20.663], [8.173, 7.882, 22.624], [8.056, 1.354, 11.932], [6.424, 2.671, 20.649], [6.477, 6.977, 16.734], [8.175, 1.261, 21.134], [6.316, 2.801, 18.526], [4.678, 6.51, 21.146], [6.427, 3.92, 22.237], [8.221, 7.031, 18.831], [4.955, 0.02, 15.358], [9.936, 6.748, 16.851], [5.096, 0.226, 17.312], [2.926, 9.176, 22.241], [6.428, 5.396, 20.854], [1.177, 10.323, 22.663], [0.879, 5.133, 16.608], [4.675, 10.323, 22.664], [1.173, 7.882, 22.616], [8.178, 5.069, 22.67], [4.193, 5.406, 13.138], [2.924, 2.482, 18.545], [6.426, 9.176, 22.244], [4.432, 3.812, 14.613], [1.176, 6.511, 21.146], [6.427, 0.143, 20.849], [2.924, 7.921, 20.661], [6.834, 4.627, 18.022], [4.573, 4.277, 10.981], [7.061, 4.946, 15.307], [7.728, 0.02, 14.107], [4.88, 5.079, 16.348], [6.4, 8.291, 14.041], [0.014, 1.556, 16.555], [0.437, 4.904, 13.135], [4.246, 7.145, 12.043], [9.977, 9.269, 16.925], [4.146, 1.63, 14.138], [10.023, 2.552, 18.368]]}, "notes_on_the_results": {"known_limit": "Where our DFT code holds a lanthanide's 4f shell in the core, it uses pslibrary's PAW files with an added f projector. That projector was set by agreement with VASP, so a repeat in VASP isn't wholly independent. "}, "run_times": ["melt and quench of 2 cells with the learned potential PET-MAD, 64 runs (155 atoms): 1,913 to 5,503 s each on 4 vCPUs (AMD EPYC, Intel Xeon).", "r²SCAN relaxation in our DFT code, 128 runs (155 atoms): 96 to 713 s each on 16 vCPUs (AMD EPYC, Intel Xeon).", "HSE06 single point in our DFT code, 4 runs (155 atoms): 552 to 812 s each on 16 vCPUs (AMD EPYC)."]}